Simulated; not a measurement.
{"formula": "C20H14Cl2", "space_group": "P2_1/c", "property": "band gap", "method": {"name": "HSE06, without phonons or spin–orbit coupling, but for the values that name the coupling", "program": "dft", "known_error": ""}, "notes": ["HSE06's band edges were sought on its k-mesh, at points where the ground state's bands lie at or near their edges, and where its own levels pointed to a narrower gap. So a place that symmetry doesn't fix is usually taken from those bands, and is only rough.", "Coordinates of k are in the reciprocal axes of the conventional cell."], "structure": {"cell": {"a": 8.94, "b": 12.547, "c": 6.49, "beta": 98.47}, "sites": [["C", "4e", 0.0117, 0.1616, 0.4806], ["C", "4e", 0.0329, 0.1086, 0.6744], ["C", "4e", 0.0731, 0.5035, 0.5576], ["C", "4e", 0.094, 0.5612, 0.7519], ["C", "4e", 0.1282, 0.6686, 0.1391], ["C", "4e", 0.1793, 0.1019, 0.7968], ["C", "4e", 0.1955, 0.0475, 0.981], ["C", "4e", 0.2374, 0.5712, 0.8743], ["C", "4e", 0.2516, 0.623, 0.0628], ["C", "4e", 0.3126, 0.1542, 0.724], ["H", "4e", 0.1078, 0.197, 0.4228], ["H", "4e", 0.1432, 0.7074, 0.2896], ["H", "4e", 0.293, 0.2395, 0.6954], ["H", "4e", 0.3079, 0.0424, 0.0694], ["H", "4e", 0.3377, 0.5381, 0.8239], ["H", "4e", 0.3365, 0.1199, 0.5772], ["H", "4e", 0.4138, 0.1457, 0.839], ["Cl", "4e", 0.4284, 0.632, 0.2153]], "relaxed_in": "r²SCAN+rVV10", "starting_structure": "a measured one from the Crystallography Open Database"}, "values": {"band_gap_eV": 3.14, "gap_type": "indirect", "valence_top_at": "zone-boundary point k = (0.5, 0, 0)", "conduction_bottom_at": "near k = (0.52, 0, −0.25)", "least_direct_gap_eV": 3.2, "least_direct_gap_at": "zone-boundary point k = (0.5, 0, 0)", "band_gap_with_spin_orbit_eV": 3.14}, "ground_state": {"method": "r²SCAN+rVV10", "program": "dft", "energy_above_hull_meV_per_atom": 128, "band_gap_eV": 2.54, "magnetic_order": "none"}, "notes_on_the_results": {"notes": ["At their nearest, the two edges' k-points lie 0.25 Å⁻¹ apart.", "Spin–orbit coupling doesn't change the gap in r²SCAN on this structure, and so is taken not to change HSE06's."]}, "run_times": {"this_property": ["HSE06 single point with band energies (72 atoms, 12 k-points, bands at 5 k-points): 84 s on 32 vCPUs (Intel Xeon).", "r²SCAN single point, 2 runs (72 atoms): 21 s (12 k-points) and 32 s (60 k-points) on 16 vCPUs (Intel Xeon).", "r²SCAN single point with band energies, 3 runs (72 atoms, 12 k-points): from 13 s (bands at 17 k-points) to 37 s (bands at 65 k-points) on 16 vCPUs (Intel Xeon), summing to 85 s.", "r²SCAN+SOC single point with band energies (72 atoms, 12 k-points, with a search for the band edges over many further k-points): 42 s on 16 vCPUs (Intel Xeon).", "Together these used 93 vCPU-minutes.", "Of these, the runs added for a study of the band edges with spin–orbit coupling (methods run: r²SCAN, r²SCAN+SOC) used 48 vCPU-minutes.", "A calculation may also rest on runs that weren't added for it."]}}